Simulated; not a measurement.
{"formula": "Y3RuGa3Sn2", "space_group": "P-62m", "property": "electric field gradients and quadrupole couplings", "method": {"name": "r²SCAN", "program": "dft", "known_error": "In our tests on 74 crystals, 83 quadrupole couplings of various elements lay typically 10% from the measured ones, and within 25% four times in five, though small ones can be far off."}, "notes": ["The gradients are for atoms at rest. Vzz is the tensor's principal value of largest size. A coupling is the size of eQVzz/h, for the isotope's tabulated quadrupole moment Q (Stone, IAEA, INDC(NDS)-0833, 2021).", "Spin–orbit coupling is left out, which can move the gradients at and beside Sn. In our tests it moved some heavy elements' by next to nothing, and Bi's in Bi₂Se₃ by over half."], "caution": "Some of these results are doubtful; see the notes after them.", "structure": {"cell": {"a": 7.244, "c": 4.345}, "sites": [["Y", "3f", 0.3889, 0, 0], ["Ru", "1a", 0, 0, 0], ["Ga", "3g", 0.7829, 0, 0.5], ["Sn", "2d", "1/3", "2/3", 0.5]], "relaxed_in": "r²SCAN", "starting_structure": "a calculated one from the Alexandria database"}, "values": {"sites": {"Y": {"Vzz_1e21_V_per_m2": 2.29, "asymmetry": 0.24}, "Ru": {"Vzz_1e21_V_per_m2": 2.04, "asymmetry": 0.0, "isotope": "101Ru", "quadrupole_coupling_size_MHz": 22.7, "highest_NQR_line_MHz": 6.82}, "Ga": {"Vzz_1e21_V_per_m2": -12.0, "asymmetry": 0.04, "Vzz_axis": "along c", "isotope": "69Ga", "quadrupole_coupling_size_MHz": 49.6, "highest_NQR_line_MHz": 24.8}, "Sn": {"Vzz_1e21_V_per_m2": -15.2, "asymmetry": 0.0}}}, "ground_state": {"method": "r²SCAN", "program": "dft", "energy_above_hull_meV_per_atom": 36, "magnetic_order": "none"}, "notes_on_the_results": {"notes": ["By Löwdin's projections, Ga's p orbital along the axis of Vzz holds 0.95 electrons, and the two across it 0.65 each on average. These counts move charge from anions to cations, so they compare only between sites with like neighbours, and to about 0.03 electron. In our tests such counts followed large changes of a gradient, but not always those of about 10%.", "At Y, Ru and Sn, a coarser mesh of k-points may change the gradient by up to a quarter, or by 0.04 × 10²¹ V/m² where it is small."]}, "run_times": {"this_property": ["r²SCAN single point with electric field gradients (9 atoms, 2,736 k-points): 20 s on 16 vCPUs (AMD EPYC).", "r²SCAN single point with electric field gradients (9 atoms, 1,215 k-points): 37 s on 4 vCPUs (AMD EPYC).", "r²SCAN single point (9 atoms, 588 k-points): 36 s on 4 vCPUs (AMD EPYC).", "Together these used 10 vCPU-minutes."]}}